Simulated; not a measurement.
{"property": "adsorption energy", "adsorbate": "SO2", "adsorbate_name": "sulfur dioxide", "adsorbate_formula": "O2S", "surface": "Ru(0001), with a quarter layer of O in hcp hollows (2×2)", "series": ["Adsorption of SO2 on the metals, nitrides and oxides that meet in selective deposition, changing the surface", "Adsorption of SO2 on Ru(0001), changing how the surface is ended"], "definition": "The energy of the slab with one adsorbate, less those of the relaxed clean slab and the free adsorbate, so that a negative one means binding. It has no zero-point, thermal or spin–orbit term.", "method": "Plane-wave PAW DFT, with a dipole correction and Gaussian smearing of 0.2 eV, extrapolated to none. r²SCAN+rVV10 relaxed the slabs at a cutoff of 570 eV with a shifted 2×2 mesh, and their energies are single points with a shifted 3×3 mesh. rev-vdW-DF2 and vdW-DF2 each relaxed the lowest structure and its references again, with no search of its own (so a looser form may be lower in it) and with the slab scaled to its own lattice, at 510 eV (570 for vdW-DF2). The free adsorbate is in a box, at Γ with 0.01 eV of smearing. The DFT code's cutoffs are the middle of a smooth edge, and its single points have its search for lower electronic states. The slab's runs have no spin.", "slab": "The slab was cut from the bulk crystal, with 4 atomic layers. The lowest 2 are held at the bulk's places. Its cell has 64 Ru and 4 O, and one adsorbate on one side, which is 0.99 per nm².", "search": "The learned potential PET-MAD with D3 and another learned potential proposed poses from 208 starts and 24 further moves. DFT took a few steps in 10 trials, and went on to relax 2. The search was for the whole molecule, and didn't look for its reactions, whose products may lie much lower. Starts were put in contact, so a barrier may lie between the gas and a structure here.", "known_errors": "This sort of face wasn't checked against measurements. On others r²SCAN+rVV10 mostly bound small adsorbates too strongly, with mean errors of 23% for atoms, radicals and CO on bare metals, 31% for other molecules there and 41% on bare conducting compounds. Against the RPA on its own structures, on Cu, Ru, Mo and TiN, r²SCAN+rVV10 bound molecules more strongly by 0.42 eV on average (44%, in 38 cases), and atoms and radicals by 0.45 eV (12%, in 17). rev-vdW-DF2 did so by 21% and 13%. In 70 random cases, two searches that were at least as thorough as this one differed by over 0.05 eV in five (by up to 1.2 eV, or about 50%), and in a sixth only one of them found a minimum with the molecule whole. So a lower structure is missed in a few per cent or more. In 25 cases, 1.3 to 2 times the area moved the energy by 0.02 eV on average (1%), and 0.19 at most. On ten metallic faces two more held layers moved CO's and O's energies by 0.06 eV on average (2%), and by 0.13 at most.", "adsorption_energy_eV": {"r²SCAN+rVV10": -2.09, "rev-vdW-DF2": -1.75, "vdW-DF2": -0.92}, "agreement": "The 3 functionals agree on the sign. They span 1.17 eV, or 56% of r²SCAN+rVV10's value.", "log10_of_the_desorption_rate_per_s": {"about": "Only an estimate, which takes the binding energy for the barrier. Its prefactor of 1e16 per second is assumed, and could be off by two or three powers of ten. Each 0.1 eV of error in the energy is about another, and r²SCAN+rVV10 mostly binds too strongly, so the true rate is probably higher, and may lie outside the range. A reaction may come first.", "150 °C": {"r²SCAN+rVV10": -9, "range_over_the_functionals": [-9, 5]}, "300 °C": {"r²SCAN+rVV10": -2, "range_over_the_functionals": [-2, 8]}}, "in_r²SCAN+rVV10": {"geometry": {"about": "A bond here is a distance within 0.4 Å of the sum of two covalent radii, or 0.3 Å with H.", "binding": "Its S is bonded to 2 Ru of the surface; 1 of its O is bonded to 1 Ru of the surface.", "bonds_to_the_surface": {"adsorbate S (which had bonds to 2 O) to surface Ru (which had 1 O among its neighbours)": {"ang": [2.27, 2.28], "bond_index_ICOBI": [0.48, 0.48]}, "adsorbate O (which had bonds to 1 S) to surface Ru": {"ang": [2.14], "bond_index_ICOBI": [0.32]}}, "height_of_its_lowest_S_over_the_outermost_O_ang": 0.73, "its_most_changed_bonds_free_and_adsorbed_ang": {"S–O": [[1.437, 1.535], [1.437, 1.446]]}, "angles_free_and_adsorbed_deg": {"at its bonded S": [[119.1], [112.8]]}, "largest_move_in_the_slab_but_for_H_ang": {"O": 0.15}, "shortest_distance_to_its_periodic_images_ang": 9.0}, "parts_of_the_energy_eV": {"straining_the_slab": 0.25, "straining_the_adsorbate": 0.3, "joining_the_two_in_those_shapes": -2.64}, "rVV10's_term_within_the_whole_eV": -0.35, "bader_charges_e": {"net_on_the_adsorbate's_atoms": -0.52, "at_its_closest_bonds_before_and_after": {"adsorbate S (which had bonds to 2 O)": [2.46, 1.92], "surface Ru (which had 1 O among its neighbours)": [0.24, 0.28], "adsorbate O (which had bonds to 1 S)": [-1.23, -1.19], "surface Ru": [-0.01, 0.22]}}, "dipole_of_the_free_adsorbate_debye": 1.56, "work_function_clean_and_covered_eV": [5.29, 5.97], "d_band_centre_of_the_clean_site_from_the_fermi_level_eV": {"Ru": -1.81}, "vibrations": {"about": "Harmonic and unscaled. The slab is fixed but for atoms bonded to the adsorbate (unless 6.5 or more times as heavy as their partner), so some modes are partly the slab's. The zero-point change is with all of it fixed. The adsorbed list has only modes with over 12% of their kinetic energy on the adsorbate. Modes against the surface are rough, and those under 100 cm⁻¹ aren't listed.", "free_per_cm": [1369, 1166, 519], "adsorbed_per_cm": [1242, 881, 537, 394, 336, 261, 253, 244, 235, 219, 187, 171, 153, 144, 103, 103], "change_of_zero_point_energy_on_adsorption_eV": 0.06}, "other_relaxed_structures": [{"binding": "Its S is bonded to 1 Ru of the surface; 2 of its O are each bonded to 1 Ru of the surface. Within the slab 2 Ru–O bonds opened and 2 Ru–O bonds formed.", "closest_bonds": ["adsorbate S (which had bonds to 2 O) to surface Ru (which had 1 O among its neighbours), 2.39 Å", "adsorbate O (which had bonds to 1 S) to surface Ru, 2.07 Å"], "energy_from_the_same_zero_eV": -1.94}], "structure": {"about": "In Å, from the slab's nearest atom, with z along the outward normal.", "cell_ang": [[10.788, 0.0, 0.0], [-5.394, 9.343, 0.0], [0.0, 0.0, 24.0]], "adsorbate": ["O -2.32 1.34 3.20", "S -1.72 0.99 1.93", "O -0.40 0.23 2.09"], "nearest_atoms_of_the_slab": ["Ru 0.00 0.00 0.00", "Ru -1.39 2.35 0.13", "Ru -2.73 0.03 0.13", "O -2.69 -1.70 1.22", "O 0.13 3.18 1.22", "Ru -4.00 2.31 0.03", "Ru -1.26 -2.41 0.05", "Ru 1.45 2.30 0.05", "O 2.70 -1.56 1.18", "Ru 1.28 -2.39 0.06", "Ru 2.70 0.09 0.06"]}}, "as_the_other_functionals_relaxed_it": {"rev-vdW-DF2": {"lattice_longer_by_percent": 0.5, "bond_from_its_S_to_Ru_ang": 2.3}, "vdW-DF2": {"lattice_longer_by_percent": 3.6, "bond_from_its_S_to_Ru_ang": 2.39}}, "orbital_levels_from_the_vacuum_eV": {"about": "An empty level within 1.2 eV of the vacuum is left out.", "r²SCAN+rVV10": {"free_adsorbate": {"highest_filled": -8.32, "lowest_empty": -4.34}}}, "runs_below": "They are those on the slab with its adsorbate, and any that ran out of memory. The references' had like inputs, and are left out with their warnings. The first steps were stopped after six on purpose, which the DFT code can call a failure.", "run_times": ["relaxations with a learned potential, and not DFT (71 atoms): 20 s on one shared H100.", "search for poses with the learned potential PET-MAD-S 1.6.0 and D3 (71 atoms): 410 s on 16 vCPUs (Intel Xeon).", "r²SCAN+rVV10 first steps from several poses in the DFT code, 3 runs (71 atoms): 260 to 1,159 s each on 8 vCPUs (AMD EPYC, Intel Xeon).", "r²SCAN+rVV10 relaxation (71 atoms): 250 s on 8 vCPUs (AMD EPYC).", "r²SCAN+rVV10 forces at displaced structures, for vibrations, in the DFT code (71 atoms): 1,629 s on 8 vCPUs (AMD EPYC).", "r²SCAN+rVV10 single point, 2 runs (71 atoms): 311 to 630 s each on 8 vCPUs (AMD EPYC).", "rev-vdW-DF2 relaxation (71 atoms): 121 s on 8 vCPUs (AMD EPYC).", "rev-vdW-DF2 single point (71 atoms): 94 s on 8 vCPUs (AMD EPYC).", "vdW-DF2 relaxation (71 atoms): 266 s on 8 vCPUs (Intel Xeon).", "vdW-DF2 single point (71 atoms): 144 s on 8 vCPUs (AMD EPYC)."]}